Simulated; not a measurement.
{"formula": "BaZnF5", "space_group": "Immm", "property": "relaxed structure and formation energy", "method": {"name": "r²SCAN", "program": "dft", "known_error": "On oxides and halides in our tests, it missed measured formation enthalpies by 0.07 eV per atom and volumes by 1% on average. Its competing phases and elements may have used any of our builds. Put on one zero, their energies agreed within 0.13 meV per atom in nine of ten, but about one magnetic run in fifty ended in another state."}, "notes": ["The hull is built from a list of measured and predicted phases of these elements, in the same method. Most of those were relaxed by a learned potential and then loosely by DFT, which in a few left the potential's cell as it was.", "The states at the Fermi level are averaged over about 0.1 eV.", "A label such as F1 counts that element's sites, in the structure's order.", "The formation energy is relative to bcc Ba, hcp Zn and F₂ molecules.", "Our list of phases has no other structure of this formula, so none was compared.", "Without a U, r²SCAN can turn an insulating oxide or halide with moments into a metal.", "r²SCAN can give a metal moments that are too large, or that the real one lacks, and can choose the wrong order."], "caution": "Some of these results are doubtful; see the notes after them.", "values": {"formation_energy_eV_per_atom": -2.838, "energy_above_hull_meV_per_atom": 113, "cohesive_energy_eV_per_atom": 3.97, "band_gap_eV": 0.0, "states_at_fermi_level_per_eV_per_atom": 0.32, "unenhanced_sommerfeld_coefficient_mJ_per_K2_per_mol_of_atoms": 0.76, "density_g_per_cm3": 3.95, "volume_Å3_per_atom": 17.9, "magnetic_order": "ferromagnetic", "kind_of_order_is_decided_in_this_method": false, "net_moment_μB_per_formula_unit": 1.0, "dimensions_of_bonding": 3, "is_polar": false, "nearest_neighbours_Å": {"Zn–F": 1.84, "Ba–F": 2.55}, "neighbours": {"Ba": "6 F (2 at 2.55 and 4 at 2.58 Å) [BaF₆ octahedron, angles 68 to 112°; 2 more F at 3.33 Å]", "Zn": "6 F (2 at 1.84, 2 at 1.90 and 2 at 2.14 Å) [ZnF₆ octahedron, uneven bonds]", "F1": "2 Zn at 2.14 Å (180° apart)", "F2": "1 Zn at 1.90 Å and 2 Ba at 2.58 Å", "F3": "1 Zn at 1.84 Å and 1 Ba at 2.55 Å"}, "shortest_distances_of_other_pairs_Å": {"Ba–Zn": 3.96}, "lowest_mixture_of_other_formulas": [{"formula": "Ba2Zn2F9", "space_group": "Pnma", "share_of_atoms": 0.929, "formation_energy_eV_per_atom": -3.174, "structure_is_by_analogy": true}, {"formula": "F2", "space_group": "C2/c", "share_of_atoms": 0.071, "formation_energy_eV_per_atom": -0.048, "structure_is_from": "the Materials Project"}], "energy_above_that_mixture_meV_per_atom": 113}, "structure": {"cell": {"a": 4.282, "b": 6.661, "c": 8.785}, "sites": [["Ba", "2a", 0, 0, 0], ["Zn", "2c", 0.5, 0.5, 0], ["F", "2d", 0.5, 0, 0.5], ["F", "4h", 0, 0.2849, 0.5], ["F", "4i", 0, 0, 0.2908]], "relaxed_in": "r²SCAN", "before_relaxation": {"source": "a calculated one from the Alexandria database", "space_group": "Immm", "cell": {"a": 4.327, "b": 6.858, "c": 8.92}, "sites": [["Ba", "2a", 0, 0, 0], ["Zn", "2c", 0.5, 0.5, 0], ["F", "2d", 0.5, 0, 0.5], ["F", "4h", 0, 0.2846, 0.5], ["F", "4i", 0, 0, 0.2875]]}}, "notes_on_the_results": {"notes": ["A learned potential took the relaxation's first steps, and DFT finished it. Its relaxation looked for no distortion of lower symmetry, except any that an order of spins or orbitals brings. A separate calculation of its harmonic phonons, in the same method, gave an imaginary mode. That may mean that the crystal would distort at 0 K, but in a metal or a magnet it can also be only an error of that calculation. These values are for the structure as given.", "Through its 6 F, Ba shares edges with 2 Ba, and corners with 6 Zn. Through its 6 F, Zn shares corners with 6 Ba and 2 Zn (Zn–F–Zn 180°).", "The magnetic order is undecided, since the lowest states are too close to rank with confidence."]}, "run_times": {"relaxation_and_ground_state": ["The learned potential PET-MAD, first guess at the structure, which DFT may not use (7 atoms): 16 s on 4 vCPUs (Intel Xeon).", "r²SCAN single point, 6 runs: from 7 s (7 atoms, 192 k-points, light settings) to 16 s (7 atoms, 192 k-points, spin-polarised, light settings) on 4 vCPUs (Intel Xeon), summing to 70 s.", "r²SCAN single point, 6 runs (spin-polarised): from 7 s (14 atoms, 96 k-points, light settings) to 23 s (14 atoms, 384 k-points) on 16 vCPUs (AMD EPYC), summing to 75 s.", "r²SCAN relaxation, 2 runs (spin-polarised): 11 s (7 atoms, 288 k-points, 7 steps) and 11 s (14 atoms, 180 k-points, 4 steps) on 16 vCPUs (AMD EPYC).", "r²SCAN single point with band energies, 2 runs (7 atoms, 768 k-points, spin-polarised): 14 s (bands at 24 k-points) and 15 s (bands at 286 k-points) on 16 vCPUs (AMD EPYC).", "Together these used 39 vCPU-minutes."]}}